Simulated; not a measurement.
{"step": "IrF6* → IrF5* + F*", "covered_by": "NH*, 4 in the cell, or 3.9 a nm²", "face": "Ir(111)", "about": "Part of a network of reactions for the thermal atomic layer deposition of Ir on itself. The slab was cut from the crystal at rev-vdW-DF2's lattice (a = 3.859 Å), and is 11.1 Å thick, with its lowest 67% of atoms held. In rev-vdW-DF2's tests of this slab with Cl, CO and an adatom, a finer k-mesh than the energies' moved an energy of adsorption by up to 0.02 eV (1.0%), a wider cell (where the site was the same) by 0.05 eV (2.3%), and more held layers by 0.06 eV (2.9%), where the percentages are of those energies' mean size.", "method": "Plane-wave PAW DFT in our DFT code. rev-vdW-DF2 made the structures and vibrations, from starts that learned potentials proposed, and r²SCAN+rVV10, optB88-vdW and RPBE are single points on those structures. optB88-vdW is close kin to rev-vdW-DF2, so their agreement shows little. RPBE has no dispersion, so it binds large fragments too weakly, to the slab and to each other. A star marks what is adsorbed. Energies are electronic, with no zero-point energy unless they say so. PET-MAD ran with D3 dispersion. The slab is Ir96, with its lowest 64 atoms held, in a cell of 1.03 nm² by 27.5 Å, with a dipole correction. Its k-mesh is 2×2 shifted for structures and 3×3 shifted for energies, which are extrapolated from a Gaussian smearing of 0.2 eV. Each energy had a search for lower electronic states. rev-vdW-DF2's also tested for a magnet, and the other methods have spin only where it found one. In a bond or a structure the slab's atoms are marked (s) and the layer's (l), and z is from the slab's highest atom under the layer alone. Atoms count as bonded within 1.22 times the sum of their covalent radii plus 0.1 Å, and hollows of different stacking aren't told apart. Wavenumbers are with the slab held still, so by the reduced mass the stretch of a bond to one of its atoms is too low, by up to about half where that atom is much the lighter. The layer is held still too, so the stretch of a heavy atom's bond to one of its light atoms can be several times too low. The layer's copies are spectators, and whatever the equation names is added to them. Every structure has that same count, which stay whole on the slab but are arranged anew, and its energy is taken against the layer alone, as its own search arranged it, which needn't be the lowest way. What is added can squeeze the spectators into the rest of a small cell, which can cost more than on a wide face at this coverage. Only a metal atom that is added, bare or in a complex, may bond to spectators, and not if one of its ligands is their like. Any other bond to one counts as another species, and so as another step. Whether such a layer would form, or last at a process's temperature, isn't tested here. Each reactant and product is at its lowest found, in a cell of its own with the whole layer. But IrF6* was sought by landing the free molecule, so a lower form may lie behind a barrier. A path may pass through such a form, and the values still count from the given one.", "the_layer_alone_in_rev-vdW-DF2": {"copies_by_their_bonds": {"N to 3 Ir": 4}}, "search": "The learned potential PET-MAD began 18 scans and 40 guesses with the bonds half made, tried tops in 64 further arrangements of the spectators, and refined the lowest. Another search began from a low pose of IrF6* that DFT had relaxed, and DFT also tried pulling that apart. DFT tried only the lowest few paths, and a lower one may exist. Moves between sites, of the spectators too, are taken to be faster than the step.", "known_errors": ["Against 15 barriers of small molecules on Ru, Rh, Ir and NiAl, derived from measurements (three are those of functionals that match molecular beams, one of them RPBE), the mean absolute error was 0.41 eV (46% of the mean size) in rev-vdW-DF2, 0.50 (55%) in r²SCAN+rVV10, 0.35 (39%) in optB88-vdW and 0.16 (18%) in RPBE. On average rev-vdW-DF2 put the 7 from the gas 0.56 eV (77%) too low, the 5 splittings on the surface 0.29 eV (31%) too low and the 3 recombinations 0.28 eV (22%) too high. In rev-vdW-DF2, 29 differences between them of over 0.2 eV (0.87 on average) were 58% off, and 86% had the right sign. So rev-vdW-DF2 missed our pass mark (0.2 eV and 25%, with differences under 50% off and 85% right in sign). RPBE met it. Trends between faces are barely tested. No measured case had a halogen, a precursor or a large ligand, or was on Mo or a silicide.", "In all 26 whole reactions that were checked against tabulated enthalpies (of metal halides, carbonyls and RuO₄), all four methods put the way from the gaseous precursor to the film too far uphill, by a mean 1.6 to 1.9 eV a molecule (47% to 57% of the mean size). Their spread doesn't show this error, and how it's shared among the steps is unknown.", "That check is of clean faces. Among spectators only two values were checked, water's binding among O on Ru and CO's barrier to burning among O on Rh (with 0.44 of a layer, against the measured 0.5), and the mean absolute error was 0.18 eV (20% of the mean size) in rev-vdW-DF2, 0.33 (37%) in r²SCAN+rVV10, 0.18 (21%) in optB88-vdW and 0.27 (30%) in RPBE. These are too few for a pass.", "A lower arrangement may exist. A fragment that is no step's reactant has seldom had such a start.", "Of 161 random states and tops on covered faces, a search twice as long from another seed found one lower by over 0.1 eV for 29 (18%), by 1.12 eV at most, and only a higher one for 25. It found one for 1 of the 2 that had none.", "In 14 random cases with no spin in the narrower cells, VASP's r²SCAN+rVV10 gave the saddles' heights over their two ends within 0.008 eV of this program's on average (1.0% of their mean size), and 0.04 eV at worst."], "outcome": "The top is a saddle that was converged on DFT's forces, with a negative curvature along its mode. DFT relaxations from its two sides gave the structures before and after it. Those could stop at 0.05 eV/Å, so either may be a shelf and no true minimum.", "top_above_the_reactants_eV": {"covered": {"rev-vdW-DF2": 0.4, "r²SCAN+rVV10": 0.43, "optB88-vdW": 0.43, "RPBE": 0.73, "range": "0.33 eV, 66% of their mean size (0.03 eV without RPBE)"}, "clean": {"rev-vdW-DF2": 0.17, "r²SCAN+rVV10": 0.16, "optB88-vdW": 0.18, "RPBE": 0.47}}, "top_above_the_free_molecule_eV": {"covered": {"rev-vdW-DF2": -2.62, "r²SCAN+rVV10": -3.18, "optB88-vdW": -2.81, "RPBE": -1.09, "range": "2.09 eV, 86% of their mean size (0.56 eV without RPBE)", "signs": "agree"}, "clean": {"rev-vdW-DF2": -2.17, "r²SCAN+rVV10": -2.75, "optB88-vdW": -2.34, "RPBE": -0.74}}, "rise_of_the_top_from_the_clean_face_eV": {"rev-vdW-DF2": -0.45, "r²SCAN+rVV10": -0.42, "optB88-vdW": -0.47, "RPBE": -0.35, "range": "0.12 eV, 28% of their mean size (0.05 eV without RPBE)", "signs": "agree"}, "entrance": "PET-MAD pressed the molecule through the layer onto the slab and lifted it off in several ways, and DFT relaxed only the highest point of the lowest one or two, with the height of its centre held and springs that keep its bonds from stretching far, which can raise it. A point whose layer then moved by over 0.8 Å is passed over, so the easiest way in may be lower. It lay 3.9 Å from the slab, and at -1.73 eV against the free molecule in rev-vdW-DF2. So no clear barrier over the gas was seen, but the potential may hide one further in.", "rates": {"about": "By transition-state theory, at kT/h over the highest in free energy of the top and the two sides, with no tunnelling, diffusion or count of equivalent paths. Where two fragments meet, a constant is per site, and is to be multiplied by both coverages. The adsorbate's atoms vibrate harmonically on a rigid slab, with imaginary modes and those under 50 cm⁻¹ raised to that, which understates the entropy of what is loosely bound. They leave out the layer's own vibrations and the entropy of its arrangements. The products apart have no energy here, so no rise to them is counted.", "°C": [200, 300, 400], "forward": {"rev-vdW-DF2_zero_point_change_to_the_top_eV": -0.01, "rev-vdW-DF2_prefactor_over_the_top_at_300_°C_per_s": "1.5e+12", "log10_rate_constant_per_s": {"rev-vdW-DF2": [8.0, 8.8, 9.3], "r²SCAN+rVV10": [7.7, 8.5, 9.0], "optB88-vdW": [7.7, 8.5, 9.1], "RPBE": [4.5, 5.8, 6.8], "range": [3.5, 3.0, 2.5], "range_without_RPBE": [0.3, 0.3, 0.3]}}, "from_the_gas": {"about": "Of an ideal gas that is trapped at every collision, and then either leaves or takes this step, on 15 sites a nm². It assumes a free way to where the path begins, which may be a ready hole in the layer, so the real chance may be orders of magnitude lower.", "collisions_per_site_and_s_at_10_Pa": [4600.0, 4200.0, 3900.0], "log10_chance_per_collision_if_the_way_in_is_free": {"rev-vdW-DF2": [0.0, 0.0, 0.0], "r²SCAN+rVV10": [0.0, 0.0, 0.0], "optB88-vdW": [0.0, 0.0, 0.0], "RPBE": [0.0, 0.0, 0.0], "range": [0.0, 0.0, 0.0], "range_without_RPBE": [0.0, 0.0, 0.0]}}}, "in_rev-vdW-DF2": {"apart": {"IrF6*": "F to 1 Ir (×3)"}, "along_the_path": {"before": {"eV_against_the_top_on_the_structures_mesh": -0.1, "parting_Ir1–F3_Å": 2.18, "bonded": "Ir to 1 Ir; F to 1 Ir (×3)"}, "top": {"eV_against_the_top_on_the_structures_mesh": 0.0, "parting_Ir1–F3_Å": 2.63, "bonded": "Ir to 1 Ir; F to 1 Ir (×3)"}, "after": {"eV_against_the_top_on_the_structures_mesh": -0.16, "parting_Ir1–F3_Å": 3.33, "bonded": "Ir to 1 Ir; F to 1 Ir (×3)"}}, "at_the_top": {"bonds_to_the_slab_Å": {"Ir1–Ir(s)": [2.58], "F3–Ir(s)": [2.0], "F5–Ir(s)": [2.12], "F7–Ir(s)": [2.12]}, "own_bonds_Å": {"Ir1–F2": 1.9, "Ir1–F4": 1.9, "Ir1–F5": 2.15, "Ir1–F6": 1.9, "Ir1–F7": 2.15}, "bader_charge_e": -1.59, "bader_charges_e": {"Ir1": 1.71, "F2": -0.5, "F3": -0.57, "F4": -0.53, "F5": -0.59, "F6": -0.53, "F7": -0.59}, "work_function_eV": {"the_layer_alone": 4.2, "with_it": 6.11}, "wavenumbers_cm-1": "104i 58 60 102 115 117 126 178 180 211 226 239 270 297 302 393 396 466 569 580 596", "to_the_nearest_spectators_Å": ["F4–H(l) 2.67", "F6–H(l) 2.68", "F5–N(l) 3.11"], "structure_Å": "Ir1 0.00 0.00 2.52; F2 -1.54 0.00 3.64; F3 2.56 0.02 1.91; F4 0.95 1.41 3.37; F5 -1.08 1.78 1.97; F6 0.97 -1.40 3.36; F7 -1.06 -1.79 1.97; Ir(s) 0.14 -0.01 -0.06; Ir(s) 2.85 -0.05 -0.07; Ir(s) -1.19 2.36 -0.07; Ir(s) -1.27 -2.32 -0.08; H(l) 2.77 3.00 2.23; H(l) 1.44 -3.79 2.24; N(l) -3.93 0.78 1.21"}}, "run_times": ["a search for a fragment's layers with the learned potential PET-MAD (136 atoms): 1,955 s on 16 vCPUs (AMD EPYC).", "anneals by molecular dynamics, and relaxations with a learned potential, and not DFT (104 atoms): 105 s on one shared H100.", "relaxations with a learned potential, and not DFT (104 atoms): 1 s on one shared H100.", "rev-vdW-DF2 relaxation of a slab in our DFT code, 5 runs (104 atoms): 64 to 344 s each on 16 vCPUs (AMD EPYC, Intel Xeon).", "rev-vdW-DF2 single point on a slab in our DFT code, with a search for lower electronic states, 3 runs (104 to 111 atoms): 67 to 832 s each on 16 vCPUs (AMD EPYC, Intel Xeon).", "a search for a fragment's poses with the learned potential PET-MAD (103 atoms): 430 s on 16 vCPUs (AMD EPYC).", "a search for a step's saddles with the learned potential PET-MAD, 3 runs (103 to 111 atoms): 902 to 3,487 s each on 16 vCPUs (AMD EPYC, Intel Xeon).", "a search for a fragment's poses among spectators with the learned potential PET-MAD (111 atoms): 1,136 s on 16 vCPUs (AMD EPYC).", "rev-vdW-DF2 search for a saddle and its ends in our DFT code, with the learned potential PET-MAD choosing the steps, 3 runs (111 atoms): 816 to 3,618 s each on 16 vCPUs (AMD EPYC, Intel Xeon).", "r²SCAN+rVV10 single point on a slab in our DFT code, with a search for lower electronic states, 2 runs (104 to 111 atoms): 235 to 341 s each on 16 vCPUs (AMD EPYC).", "optB88-vdW single point on a slab in our DFT code, with a search for lower electronic states, 2 runs (104 to 111 atoms): 59 to 100 s each on 16 vCPUs (AMD EPYC, Intel Xeon).", "RPBE single point on a slab in our DFT code, with a search for lower electronic states, 2 runs (104 to 111 atoms): 54 to 73 s each on 16 vCPUs (AMD EPYC).", "rev-vdW-DF2 force constants of an adsorbate by finite differences in our DFT code, 2 runs (111 atoms): 466 to 1,712 s each on 16 vCPUs (AMD EPYC, Intel Xeon)."]}